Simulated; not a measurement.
{"formula": "Rb2CaTa2O7", "space_group": "I4/mmm", "property": "electric field gradients and quadrupole couplings", "method": {"name": "r²SCAN", "program": "dft", "known_error": "In our tests on 74 crystals, 83 quadrupole couplings of various elements lay typically 10% from the measured ones, and within 25% four times in five, though small ones can be far off."}, "notes": ["The gradients are for atoms at rest. Vzz is the tensor's principal value of largest size. A coupling is the size of eQVzz/h, for the isotope's tabulated quadrupole moment Q (Stone, IAEA, INDC(NDS)-0833, 2021). A site's number counts its element's sites in the structure's order.", "Spin–orbit coupling is left out, which can move the gradients at and beside Ta. In our tests it moved some heavy elements' by next to nothing, and Bi's in Bi₂Se₃ by over half.", "The remaining notes are on the crystal's structure and ground state.", "The gap in r²SCAN is typically 20 to 30% too narrow, by our tests."], "values": {"sites": {"Rb": {"Vzz_1e21_V_per_m2": 3.25, "asymmetry": 0.0, "Vzz_axis": "along c (towards a neighbouring O)", "isotope": "87Rb", "quadrupole_coupling_size_MHz": 10.5, "highest_NQR_line_MHz": 5.25}, "Ca": {"Vzz_1e21_V_per_m2": 0.23, "asymmetry": 0.0, "isotope": "43Ca", "quadrupole_coupling_size_MHz": 0.229, "highest_NQR_line_MHz": 0.049}, "Ta": {"Vzz_1e21_V_per_m2": -26.6, "asymmetry": 0.0, "isotope": "181Ta", "quadrupole_coupling_size_MHz": 2037, "highest_NQR_line_MHz": 436}, "O1": {"Vzz_1e21_V_per_m2": 0.64, "asymmetry": 0.0, "isotope": "17O", "quadrupole_coupling_size_MHz": 0.395, "highest_NQR_line_MHz": 0.118}, "O2": {"Vzz_1e21_V_per_m2": -2.58, "asymmetry": 0.0, "isotope": "17O", "quadrupole_coupling_size_MHz": 1.6, "highest_NQR_line_MHz": 0.479}, "O3": {"Vzz_1e21_V_per_m2": -2.62, "asymmetry": 0.7, "isotope": "17O", "quadrupole_coupling_size_MHz": 1.62, "highest_NQR_line_MHz": 0.45}}}, "structure": {"cell": {"a": 3.978, "c": 22.475}, "sites": [["Rb", "4e", 0, 0, 0.193], ["Ca", "2a", 0, 0, 0], ["Ta", "4e", 0, 0, 0.4088], ["O", "2b", 0, 0, 0.5], ["O", "4e", 0, 0, 0.326], ["O", "8g", 0, 0.5, 0.0817]], "relaxed_in": "r²SCAN", "starting_structure": "a calculated one, made by putting other elements into a structure from the Materials Project or the Crystallography Open Database and relaxing it with the learned potential PET-OMat"}, "ground_state": {"method": "r²SCAN", "program": "dft", "energy_above_hull_meV_per_atom": 0, "magnetic_order": "none"}, "run_times": {"this_property": ["r²SCAN single point with electric field gradients (12 atoms, 200 k-points): 13 s on 4 vCPUs (Intel Xeon)."]}}